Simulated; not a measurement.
{"formula": "Na2UTe2O10", "space_group": "C2/m", "property": "lattice thermal conductivity", "of": {"temperature_K": 600}, "method": {"name": "the phonons' Boltzmann equation with three-phonon, four-phonon and isotope scattering, and wave-like tunnelling between branches, on forces from r²SCAN", "program": "The DFT code, phono3py 4.13 and FourPhonon 1.3, with our own scripts for the force constants", "known_error": "In our tests near 300 K, some in PBEsol, crystals that were too anharmonic for this method or had imaginary modes came out at 0.3 to 4 times the measured value."}, "notes": ["The crystal is taken as perfectly ordered, and any mixing of its elements on one kind of site, as in a solid solution, would usually lower the conductivity, and greatly if their masses differ widely.", "An element's sites are numbered in the order in which the structure lists them.", "Wavevectors q are in the reciprocal axes of the conventional cell.", "The vibrations are calculated without spin–orbit coupling, which can shift them with such heavy atoms.", "The remaining notes are on the crystal's structure and ground state.", "Where empty 5f levels set the gap, that in r²SCAN can be far narrower than a hybrid functional's, and we haven't tested it against measurement.", "With spin–orbit coupling a gap in r²SCAN is usually too narrow, so it needn't be nearer the real one than the gap without."], "caution": "Some of these results are doubtful; see the notes after them.", "structure": {"cell": {"a": 12.559, "b": 3.894, "c": 8.565, "beta": 91.88}, "sites": [["Na", "4i", 0.282, 0, 0.2128], ["U", "2a", 0, 0, 0], ["Te", "4i", 0.4337, 0, 0.6477], ["O", "4i", 0.0486, 0, 0.3109], ["O", "4i", 0.1435, 0, 0.9816], ["O", "4i", 0.2943, 0, 0.693], ["O", "4i", 0.416, 0, 0.422], ["O", "4i", 0.4997, 0, 0.8544]], "relaxed_in": "r²SCAN", "starting_structure": "a calculated one from the Open Quantum Materials Database"}, "values": {"conductivity_W_per_m_K": null}, "ground_state": {"method": "r²SCAN", "program": "dft", "energy_above_hull_meV_per_atom": 28, "magnetic_order": "none"}, "notes_on_the_results": {"notes": ["The conductivity isn't settled, since at 600 K the calculated widths of its phonons are on average 8.6% of their frequencies, and we trust this perturbation theory only up to 8%. Without four-phonon scattering, whose calculated rates are unsure once they are so high, the mean width would be 5.5%. The fitted force constants give no imaginary phonon.", "The solution itself came to 1.44 W/(m K), as a mean over directions. That and the figures below may be far off, and count as no values. In our tests, crystals that were too anharmonic mostly came out at 0.4 to 0.9 times their measured conductivities, but CuI at 4 times. The force constants were fitted to the forces in 92 randomly displaced supercells, with Born charges found by perturbation theory with r²SCAN.", "By direction, the solution came to 0.69 W/(m K) along a, 2.46 along b and 1.19 along c, and its principal values are 0.66, 1.22 and 2.46. The lowest lies 11° from the normal to b and c.", "The heat capacity is 2.74 MJ/(m³ K). In displacements as large as classical thermal motion's, the cubic forces are 21% of the harmonic ones. The strongest bonds set that figure, which says little of a loosely held atom. Over all the modes, most of which carry little heat, the phonons' widths are on average 8.6% of their frequencies, and would be 5.5% without four-phonon scattering. Four-phonon collisions make 30% of the scattering of those that carry the heat.", "Half of the heat is carried by phonons below 73 cm⁻¹, and nine tenths below 618, in a spectrum that reaches 910. Half is carried by free paths of over 2.6 nm, in modes that hold 2.6% of the heat capacity. Half is carried by phonons that are faster than 2.5 km/s, and half by those that live longer than 1.3 ps. These medians follow whichever modes still carry the heat, so more scattering can raise them. Those figures are of the mean over directions. In the worst one, half of the heat is carried by modes that hold 0.47% of the heat capacity, and the carriers' velocities have a median component that way of 1.6 km/s, and their lifetimes a median of 1.2 ps. In the best, those are 1.8%, 2.4 km/s and 1.2 ps.", "By frequency, in steps of 100 cm⁻¹ from zero, the shares of the heat are 61, 7, 5, 4, 6, 5, 6 and 1%, with 4% above 800. By branch, counted from the lowest at each wavevector, the first 6 carry 9, 25, 18, 4, 5 and 2%, and the other 39 together 36%.", "These are the 8 modes with the largest shares of the heat on this mesh of 650 wavevectors, each with its number of equivalent wavevectors, its frequency, speed and lifetime, and their joint share: branch 2 at q = (0, 1/13, 0), ×2, 22 cm⁻¹, 3.3 km/s, 37 ps, 4.7%; branch 3 at q = (1/5, 1/13, 0), ×4, 44 cm⁻¹, 5.8 km/s, 3.8 ps, 2.4%; branch 2 at q = (0, 0, 1/5), ×2, 25 cm⁻¹, 3.1 km/s, 14 ps, 1.9%; branch 3 at q = (1/5, 0, 0), ×2, 16 cm⁻¹, 3.1 km/s, 19 ps, 1.6%; branch 3 at q = (0, 1/13, 0), ×2, 43 cm⁻¹, 5.9 km/s, 3.9 ps, 1.6%; branch 2 at q = (0, 1/13, 1/5), ×4, 34 cm⁻¹, 3.1 km/s, 7.5 ps, 1.6%; branch 2 at q = (1/5, 0, 1/5), ×2, 27 cm⁻¹, 2.9 km/s, 16 ps, 1.5%; branch 2 at q = (1/5, 1/13, 0), ×4, 24 cm⁻¹, 3.1 km/s, 8.0 ps, 1.5%. The modes nearest Γ also stand for the longer waves that the mesh misses, so their shares, and those of the lowest frequencies, depend on the mesh. The four-phonon rates are sampled at random, so the lifetime and share of a mode that is scattered mostly that way can be far off.", "It would be 40% higher without four-phonon scattering, the same with one isotope of each element, and the same by relaxation times, which treat every collision as resisting the flow. Tunnelling between modes gives 34% of it, or 0.49 W/(m K), which is left out of the shares of the heat above. Our own correction for the longest sound waves, which phono3py's mesh samples poorly, gives 6% of the conductivity. In grains of 100 nm, whose walls scatter every phonon, it is 1.35 W/(m K), or 94% as much. That includes 0.49 W/(m K) of tunnelling, which was calculated again with the walls' scattering added to the modes' widths. Of the heat in those grains, tunnelling aside, half is carried below 83 cm⁻¹ and nine tenths below 628, and the lowest three branches carry 48%. With tunnelling, the conductivity within such a grain is 0.65 W/(m K) along a, 2.28 along b and 1.12 along c. Tunnelling isn't calculated again for the mean values without four-phonon scattering and with one isotope of each element, but is held at 0.49 W/(m K).", "By the fitted force constants, the lowest optical mode at Γ is 69 cm⁻¹, with 56% of its kinetic energy on O (21% on O5 and 18% on O3) and 43% on Te; and the lowest mode of the waves that double the cell, at the zone-boundary point q = (1, 0, 0), is 28 cm⁻¹, moving the atoms mostly along b, with 38% of its kinetic energy on Te, 35% on U and 22% on O. Under 40 cm⁻¹ the fit can be off by tens of cm⁻¹, and can hide a weak instability. A mode can be low because its atoms are heavy, so these shares needn't show which atom is held most loosely.", "At 600 K its phonons are strongly damped. Heat then also shifts their frequencies, which is left out, and can change the value by a third or more.", "A separate calculation of its harmonic spectrum, by frozen waves, found no imaginary mode at its own wavevectors."]}, "run_times": {"this_property": ["Drawing of randomly displaced supercells: 2 s on 4 vCPUs (AMD EPYC).", "r²SCAN single point, 72 runs: from 9 s (60 atoms, 2×2×2 k-mesh) to 22 s (75 atoms, 8 k-points) on 16 vCPUs, summing to 15 min.", "r²SCAN single point, 24 runs: from 23 s to 30 s (both of those: 45 atoms, 2×2×2 k-mesh) on 4 vCPUs (AMD EPYC), summing to 10 min.", "r²SCAN DFPT permittivity and Born charges with their ground state (15 atoms, 96 k-points, 256-point k-mesh for the field's response in a reduced basis): 3.0 min on 16 vCPUs (AMD EPYC).", "phono3py and FourPhonon, phonon Boltzmann transport with three-phonon scattering and randomly sampled four-phonon processes, after a fit of force constants to given forces (15 atoms, 650 three-phonon q-points): 10 min on 16 vCPUs (AMD EPYC).", "Together these used 8.3 vCPU-hours."]}}